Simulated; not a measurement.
{"material": "amorphous Zn₀.₆Ho₀.₄O₁.₂ on monolayer MoSe₂", "family": "amorphous insulators on monolayer channels", "design": {"channel": "MoSe2", "host": "Zn", "guest": "Ho", "share": 0.4, "nitrogen": 0}, "what": "one periodic stack of amorphous Zn₀.₆Ho₀.₄O₁.₂ and monolayer MoSe₂, with two interfaces", "formula": "Ho26Mo12Zn39H8O82Se24", "method": "A stack is periodic, with one perfect trigonal prismatic sheet of 12 formula units between the two faces of a film of the insulator. The film was melted and quenched alone by the learned potential PET-MAD, with every mass set to 25 u, and four hydrogens on each face, which extra anions balance (two H₂O in an oxide). Restraints kept it within 21 Å, the anions apart, and each hydrogen on an anion near its face. That potential, with D3's dispersion, laid the sheet on the film and set the stack's height. Then r²SCAN+rVV10 relaxed its atoms for up to about eight steps at Γ, and r²SCAN at one other k-point lined up the sheet and the film's middle by the potentials at their atoms. The insulator's edges are medians over 6 cells of the glass alone, which PET-MAD quenched and r²SCAN relaxed. They are from PBE0 with 1/ε∞ of exact exchange, in one snapshot of PET-MAD's zero-point and 300 K vibrations. The sheet is cut from the 2H crystal, as r²SCAN+rVV10 relaxes that. Its edges are the free sheet's in HSE06, each moved as spin–orbit coupling moves r²SCAN's. The code is our DFT code, but for the crystal, the spin–orbit shifts and the glass's ε∞, which are VASP's.", "check_against_measurements": {"summary": "This method failed its check, against 20 barriers for holes by photoemission on MoS₂ and WS₂ of one or more layers. A change of insulator was 1.31 eV off (root mean square), where 0.5 was allowed and predicting no change gives 1.28. The values were 1.0 eV off, and the worst, one each of TiO₂ and ZnO, 2.5 eV. Three changes of channel on silica were 0.95 eV off, against 0.57. Six conduction edges by internal photoemission were from 0.4 eV too low to 1.4 eV too high. These figures are from before hydrogen was tethered to the anions in the melt. The channel's gap, which the barrier for electrons subtracts, is unchecked, as are the density, the permittivity and the bonds.", "properties": {}}, "known_limit": "Where our DFT code holds a lanthanide's 4f shell in the core, it uses pslibrary's PAW files with an added f projector. That projector was set by agreement with VASP, so a repeat in VASP isn't wholly independent.", "caveats": ["The barriers rest on the dipoles of the film's faces, which the potential and the assumed amount of hydrogen set, and the standard errors leave that out. The potential feels no long-range field, and nothing keeps a film unpolarised. So a stack's barriers are for the film's middle, between faces whose own can differ by 2 eV. An insulator that is grown on a sheet may meet it quite differently, and its screening of the sheet's gap isn't included.", "A stack has a gap if r²SCAN gives it over 0.3 eV at its one k-point. The others are averaged in, and the mean is unsound if they are the majority.", "The learned potential treated Ho as Y. DFT has Ho with its 4f shell in the core, so the edges leave out any 4f levels.", "By our own rule, a cell is partly crystallised if its cations' strongest Bragg peak is over half a perfect crystal's. Glassy ones have 0.15 to 0.4 of it, and some lie between.", "The hybrid's gaps of these glasses can miss those of real films by about 2 eV either way. Silica's is 9.9 eV against a measured 8.9 (Afanas'ev and Stesmans, 2000).", "The quick quench leaves defects in some films, such as molecules of water, or silicon with under four anions."], "this_stack": {"electron_barrier_ev": 1.132, "hole_barrier_ev": 1.217, "r2scan_gap_at_one_k_point_ev": 1.757}, "mean_of_all_stacks": {"electron_barrier_ev": 1.346, "hole_barrier_ev": 1.004, "percent_with_a_gap": 100.0}, "partly_crystallised": false, "strongest_bragg_peak_of_the_cations": 0.187, "closest_pair_across_without_hydrogen": {"atoms": "Se–O", "angstrom": 2.87}, "hydrogens_on_no_anion": 0, "oxygens_with_two_or_more_hydrogens": 1, "quench_ps": 16.2, "structure_from_learned_potential": {"lattice_angstrom": [[11.46, 0.0, 0.0], [-5.73, 9.924, 0.0], [0.0, 0.0, 26.589]], "sites_fractional": [["Mo", 0.1437, 0.6417, 0.0509], ["Se", 0.8122, 0.3117, 0.9857], ["Se", 0.8099, 0.3109, 0.11], ["Mo", 0.3094, 0.9769, 0.0498], ["Se", 0.98, 0.6453, 0.987], ["Se", 0.9749, 0.6439, 0.1111], ["Mo", 0.1441, 0.1445, 0.0487], ["Se", 0.8114, 0.8111, 0.9855], ["Se", 0.8082, 0.8105, 0.1091], ["Mo", 0.3092, 0.4756, 0.0491], ["Se", 0.9787, 0.1454, 0.9858], ["Se", 0.9763, 0.1439, 0.1106], ["Mo", 0.477, 0.8116, 0.0496], ["Se", 0.1448, 0.4789, 0.987], ["Se", 0.1437, 0.4745, 0.1124], ["Mo", 0.4764, 0.3103, 0.048], ["Se", 0.1446, 0.9773, 0.9865], ["Se", 0.1423, 0.9779, 0.1116], ["Mo", 0.6439, 0.643, 0.0477], ["Se", 0.3101, 0.311, 0.986], ["Se", 0.3107, 0.3099, 0.111], ["Mo", 0.8109, 0.9792, 0.0477], ["Se", 0.4761, 0.6444, 0.987], ["Se", 0.4777, 0.6431, 0.1106], ["Mo", 0.6434, 0.1457, 0.0476], ["Se", 0.307, 0.807, 0.9892], ["Se", 0.3116, 0.8115, 0.1126], ["Mo", 0.8105, 0.4772, 0.0476], ["Se", 0.4742, 0.1424, 0.9863], ["Se", 0.4781, 0.1454, 0.1109], ["Mo", 0.9776, 0.8118, 0.0487], ["Se", 0.6436, 0.4768, 0.9853], ["Se", 0.644, 0.4767, 0.1092], ["Mo", 0.9787, 0.3117, 0.0486], ["Se", 0.6419, 0.9769, 0.9859], ["Se", 0.6458, 0.9819, 0.1094], ["O", 0.6408, 0.1931, 0.8719], ["Zn", 0.186, 0.8059, 0.6078], ["Ho", 0.9593, 0.0818, 0.3508], ["Zn", 0.2548, 0.7487, 0.7315], ["Ho", 0.5089, 0.6293, 0.2324], ["Ho", 0.9392, 0.2838, 0.7216], ["Zn", 0.0712, 0.0584, 0.7337], ["Ho", 0.2117, 0.5143, 0.4044], ["O", 0.6144, 0.1699, 0.5671], ["Zn", 0.8955, 0.0844, 0.6061], ["O", 0.6209, 0.8518, 0.2045], ["O", 0.6131, 0.4492, 0.4812], ["Zn", 0.622, 0.3358, 0.3481], ["Zn", 0.8651, 0.5788, 0.6941], ["O", 0.7982, 0.0701, 0.5414], ["O", 0.9645, 0.9242, 0.4617], ["O", 0.2324, 0.9016, 0.4146], ["Zn", 0.027, 0.8047, 0.7773], ["Zn", 0.9967, 0.5235, 0.8046], ["O", 0.0876, 0.8991, 0.5573], ["O", 0.9129, 0.9416, 0.2155], ["Zn", 0.0756, 0.5979, 0.4969], ["O", 0.9894, 0.6866, 0.6308], ["Zn", 0.2584, 0.978, 0.5274], ["Ho", 0.2541, 0.3004, 0.3168], ["Zn", 0.1477, 0.0467, 0.6083], ["Ho", 0.4602, 0.7588, 0.6706], ["O", 0.7784, 0.2983, 0.3685], ["O", 0.9132, 0.4014, 0.575], ["O", 0.0616, 0.2052, 0.7514], ["Zn", 0.6413, 0.5228, 0.547], ["Zn", 0.8636, 0.94, 0.8266], ["O", 0.1262, 0.9909, 0.6816], ["O", 0.0736, 0.3208, 0.3484], ["O", 0.4501, 0.3367, 0.5794], ["O", 0.6424, 0.5203, 0.224], ["O", 0.0409, 0.9733, 0.8024], ["Zn", 0.1503, 0.0073, 0.4399], ["O", 0.9223, 0.6259, 0.8072], ["O", 0.5883, 0.6528, 0.6535], ["Zn", 0.2355, 0.7114, 0.2849], ["Ho", 0.3557, 0.0492, 0.3507], ["Ho", 0.8381, 0.5178, 0.2208], ["O", 0.405, 0.7212, 0.2762], ["O", 0.3675, 0.4257, 0.2554], ["O", 0.1781, 0.6685, 0.5609], ["Ho", 0.7466, 0.2947, 0.633], ["O", 0.5412, 0.9504, 0.8066], ["Zn", 0.4182, 0.4433, 0.85], ["O", 0.3814, 0.5062, 0.4929], ["Zn", 0.6155, 0.0137, 0.7352], ["Zn", 0.6208, 0.2779, 0.7431], ["Zn", 0.4988, 0.232, 0.8477], ["O", 0.1413, 0.4173, 0.6866], ["O", 0.5412, 0.2329, 0.6685], ["O", 0.7862, 0.4615, 0.2978], ["O", 0.2365, 0.2961, 0.8309], ["Zn", 0.1116, 0.7527, 0.3696], ["Ho", 0.8031, 0.4867, 0.4366], ["O", 0.505, 0.9735, 0.3668], ["O", 0.6512, 0.7259, 0.2918], ["O", 0.7579, 0.0172, 0.3141], ["O", 0.845, 0.9006, 0.6326], ["O", 0.0067, 0.4525, 0.4436], ["Ho", 0.2848, 0.3282, 0.539], ["O", 0.9319, 0.8781, 0.336], ["Zn", 0.5049, 0.3702, 0.2545], ["O", 0.3475, 0.6547, 0.7459], ["Zn", 0.9254, 0.7945, 0.5191], ["Ho", 0.6968, 0.5721, 0.7989], ["O", 0.9162, 0.6203, 0.5038], ["O", 0.1969, 0.1187, 0.3779], ["O", 0.2423, 0.7164, 0.6599], ["Zn", 0.2059, 0.1142, 0.8347], ["O", 0.4048, 0.9165, 0.8932], ["O", 0.9255, 0.6672, 0.3884], ["O", 0.399, 0.6003, 0.864], ["O", 0.6825, 0.4641, 0.7268], ["Zn", 0.2091, 0.3288, 0.6439], ["O", 0.912, 0.4437, 0.6841], ["O", 0.2503, 0.6653, 0.4666], ["O", 0.4894, 0.5364, 0.7783], ["O", 0.0729, 0.5763, 0.2448], ["O", 0.6524, 0.5024, 0.3806], ["Zn", 0.8797, 0.2714, 0.4307], ["Ho", 0.5221, 0.7445, 0.8008], ["O", 0.3448, 0.412, 0.3911], ["Zn", 0.6943, 0.1056, 0.3637], ["O", 0.4495, 0.1556, 0.7727], ["O", 0.4496, 0.2408, 0.3052], ["Ho", 0.534, 0.5695, 0.4292], ["Zn", 0.4663, 0.1809, 0.5994], ["O", 0.6343, 0.8541, 0.7267], ["Zn", 0.3816, 0.9748, 0.8121], ["O", 0.8726, 0.1037, 0.8432], ["Zn", 0.8146, 0.2454, 0.5322], ["Ho", 0.5398, 0.4408, 0.6631], ["O", 0.7344, 0.1995, 0.7572], ["O", 0.5467, 0.8519, 0.4908], ["O", 0.7001, 0.7775, 0.4103], ["Zn", 0.5724, 0.9804, 0.5492], ["O", 0.8396, 0.1747, 0.6529], ["O", 0.7297, 0.7288, 0.5324], ["Ho", 0.3998, 0.8576, 0.4385], ["O", 0.5226, 0.8178, 0.5913], ["Ho", 0.0981, 0.5193, 0.6265], ["O", 0.0594, 0.4129, 0.7947], ["Zn", 0.7134, 0.1121, 0.8278], ["Ho", 0.2715, 0.427, 0.7525], ["O", 0.2211, 0.8722, 0.7649], ["O", 0.5711, 0.4189, 0.854], ["Zn", 0.963, 0.8315, 0.6521], ["Zn", 0.8904, 0.5661, 0.5746], ["O", 0.7221, 0.7671, 0.8209], ["O", 0.3054, 0.0133, 0.6111], ["O", 0.3278, 0.0742, 0.8637], ["O", 0.0913, 0.1216, 0.2859], ["Zn", 0.0457, 0.2464, 0.8257], ["Zn", 0.766, 0.9257, 0.2546], ["Ho", 0.7597, 0.9251, 0.4755], ["O", 0.4237, 0.686, 0.3958], ["Zn", 0.8811, 0.8039, 0.4052], ["Zn", 0.6767, 0.7789, 0.5943], ["Zn", 0.3457, 0.2601, 0.4195], ["O", 0.826, 0.0891, 0.4171], ["Zn", 0.7416, 0.7916, 0.6978], ["O", 0.4854, 0.2093, 0.4086], ["Ho", 0.7816, 0.6476, 0.3178], ["O", 0.8776, 0.3322, 0.2355], ["Ho", 0.5311, 0.2216, 0.489], ["O", 0.1368, 0.6036, 0.3476], ["O", 0.4171, 0.9951, 0.5034], ["O", 0.1073, 0.1848, 0.5946], ["O", 0.2863, 0.1653, 0.4881], ["O", 0.4554, 0.9426, 0.6958], ["Ho", 0.9556, 0.4143, 0.3137], ["Ho", 0.3488, 0.0506, 0.7013], ["Ho", 0.0571, 0.9196, 0.269], ["O", 0.2116, 0.8714, 0.3035], ["O", 0.2631, 0.4782, 0.5893], ["O", 0.7135, 0.4821, 0.6075], ["O", 0.919, 0.7115, 0.2518], ["Ho", 0.3639, 0.661, 0.5362], ["O", 0.335, 0.3309, 0.6919], ["O", 0.8773, 0.747, 0.7213], ["O", 0.7389, 0.28, 0.4735], ["Ho", 0.5536, 0.8105, 0.3374], ["H", 0.0958, 0.5279, 0.2208], ["H", 0.87, 0.8611, 0.1952], ["H", 0.5556, 0.8795, 0.2111], ["H", 0.8125, 0.2389, 0.2297], ["H", 0.4997, 0.9841, 0.8928], ["H", 0.6987, 0.2545, 0.8974], ["H", 0.3612, 0.6063, 0.8954], ["H", 0.3612, 0.9727, 0.8966]]}, "structure_after_r2scan": {"lattice_angstrom": [[11.46, 0.0, 0.0], [-5.73, 9.924, 0.0], [0.0, 0.0, 26.589]], "sites_fractional": [["Mo", 0.0509, 0.5642, 0.0489], ["Se", 0.7179, 0.2324, 0.9859], ["Se", 0.7155, 0.2302, 0.1108], ["Mo", 0.2164, 0.8971, 0.0479], ["Se", 0.8835, 0.5648, 0.9863], ["Se", 0.8831, 0.5647, 0.1102], ["Mo", 0.0496, 0.0651, 0.0487], ["Se", 0.7166, 0.7316, 0.9859], ["Se", 0.7173, 0.7329, 0.1113], ["Mo", 0.2167, 0.3974, 0.0493], ["Se", 0.8833, 0.065, 0.9859], ["Se", 0.8827, 0.0649, 0.1115], ["Mo", 0.3832, 0.7318, 0.048], ["Se", 0.0512, 0.3981, 0.9862], ["Se", 0.0501, 0.3973, 0.1117], ["Mo", 0.3824, 0.2313, 0.0483], ["Se", 0.0496, 0.8986, 0.9857], ["Se", 0.0516, 0.8988, 0.1107], ["Mo", 0.5514, 0.5645, 0.0489], ["Se", 0.2159, 0.2318, 0.9859], ["Se", 0.2163, 0.2304, 0.1116], ["Mo", 0.7167, 0.8987, 0.0486], ["Se", 0.3835, 0.5631, 0.9868], ["Se", 0.3851, 0.5664, 0.1116], ["Mo", 0.5494, 0.0651, 0.0474], ["Se", 0.2151, 0.729, 0.9858], ["Se", 0.2175, 0.732, 0.1111], ["Mo", 0.7151, 0.3972, 0.0485], ["Se", 0.3826, 0.0653, 0.9856], ["Se", 0.383, 0.0642, 0.1105], ["Mo", 0.8834, 0.7325, 0.0485], ["Se", 0.5495, 0.3979, 0.9857], ["Se", 0.5483, 0.396, 0.1111], ["Mo", 0.8839, 0.2316, 0.0486], ["Se", 0.5505, 0.8978, 0.9853], ["Se", 0.5488, 0.8999, 0.1096], ["O", 0.6921, 0.2638, 0.8571], ["Zn", 0.2089, 0.8268, 0.6066], ["Ho", 0.9795, 0.0986, 0.3506], ["Zn", 0.28, 0.7729, 0.7302], ["Ho", 0.5324, 0.6417, 0.234], ["Ho", 0.961, 0.3041, 0.7205], ["Zn", 0.0943, 0.0792, 0.7326], ["Ho", 0.2359, 0.5316, 0.4049], ["O", 0.6382, 0.1934, 0.5666], ["Zn", 0.9198, 0.1056, 0.6055], ["O", 0.6419, 0.8644, 0.2056], ["O", 0.6353, 0.4636, 0.4827], ["Zn", 0.6455, 0.3512, 0.3501], ["Zn", 0.8857, 0.5994, 0.6947], ["O", 0.8195, 0.0888, 0.5405], ["O", 0.9911, 0.9471, 0.4642], ["O", 0.2591, 0.9201, 0.4157], ["Zn", 0.0473, 0.8253, 0.7768], ["Zn", 0.0121, 0.5407, 0.804], ["O", 0.1153, 0.9181, 0.558], ["O", 0.932, 0.9426, 0.2159], ["Zn", 0.1, 0.6164, 0.4969], ["O", 0.013, 0.7044, 0.6308], ["Zn", 0.2882, 0.0016, 0.528], ["Ho", 0.275, 0.3136, 0.319], ["Zn", 0.1737, 0.0701, 0.6071], ["Ho", 0.4828, 0.7815, 0.6696], ["O", 0.804, 0.3111, 0.3679], ["O", 0.9352, 0.4225, 0.5754], ["O", 0.0852, 0.2271, 0.7502], ["Zn", 0.6578, 0.5391, 0.5482], ["Zn", 0.8853, 0.9619, 0.8236], ["O", 0.1521, 0.0148, 0.6801], ["O", 0.0968, 0.3365, 0.348], ["O", 0.4726, 0.3664, 0.5824], ["O", 0.6599, 0.5285, 0.2203], ["O", 0.0657, 0.9968, 0.8019], ["Zn", 0.1764, 0.0265, 0.4408], ["O", 0.9395, 0.6452, 0.806], ["O", 0.6102, 0.675, 0.6538], ["Zn", 0.26, 0.7272, 0.2865], ["Ho", 0.3805, 0.0652, 0.3517], ["Ho", 0.8559, 0.5334, 0.2259], ["O", 0.4299, 0.7366, 0.2768], ["O", 0.3919, 0.4425, 0.2591], ["O", 0.2022, 0.6889, 0.5603], ["Ho", 0.7697, 0.3163, 0.6327], ["O", 0.5571, 0.9707, 0.8115], ["Zn", 0.4342, 0.474, 0.8504], ["O", 0.4135, 0.5303, 0.4955], ["Zn", 0.6341, 0.0333, 0.7369], ["Zn", 0.6436, 0.3002, 0.7427], ["Zn", 0.5187, 0.2604, 0.846], ["O", 0.1617, 0.4392, 0.6861], ["O", 0.5653, 0.2561, 0.6685], ["O", 0.8068, 0.4806, 0.3022], ["O", 0.2575, 0.3193, 0.8308], ["Zn", 0.1359, 0.7701, 0.3713], ["Ho", 0.8253, 0.5063, 0.4392], ["O", 0.5269, 0.9858, 0.3661], ["O", 0.6723, 0.7351, 0.2931], ["O", 0.7806, 0.027, 0.3142], ["O", 0.8699, 0.9214, 0.6319], ["O", 0.0326, 0.4692, 0.4438], ["Ho", 0.3094, 0.3501, 0.5394], ["O", 0.9558, 0.8963, 0.3387], ["Zn", 0.5266, 0.3839, 0.2556], ["O", 0.3712, 0.6754, 0.744], ["Zn", 0.9502, 0.8143, 0.5207], ["Ho", 0.7132, 0.5895, 0.8008], ["O", 0.9398, 0.6396, 0.5039], ["O", 0.2249, 0.136, 0.3782], ["O", 0.2678, 0.7378, 0.6583], ["Zn", 0.2345, 0.1393, 0.8332], ["O", 0.3636, 0.8696, 0.8928], ["O", 0.9493, 0.6855, 0.3908], ["O", 0.4254, 0.638, 0.8636], ["O", 0.7028, 0.4875, 0.7284], ["Zn", 0.2328, 0.3541, 0.643], ["O", 0.9319, 0.4631, 0.6841], ["O", 0.2761, 0.6815, 0.4665], ["O", 0.509, 0.558, 0.7788], ["O", 0.0924, 0.5941, 0.2477], ["O", 0.6748, 0.5181, 0.3836], ["Zn", 0.9023, 0.2879, 0.4305], ["Ho", 0.5455, 0.7659, 0.7978], ["O", 0.3659, 0.4275, 0.3933], ["Zn", 0.717, 0.1183, 0.3637], ["O", 0.4668, 0.1813, 0.7703], ["O", 0.4711, 0.2547, 0.3064], ["Ho", 0.556, 0.587, 0.4305], ["Zn", 0.4935, 0.2108, 0.599], ["O", 0.6551, 0.8768, 0.7259], ["Zn", 0.4014, 0.0027, 0.8079], ["O", 0.8918, 0.1238, 0.8419], ["Zn", 0.8378, 0.2658, 0.5326], ["Ho", 0.5638, 0.4649, 0.6642], ["O", 0.7541, 0.2174, 0.7546], ["O", 0.5706, 0.8673, 0.49], ["O", 0.7239, 0.7931, 0.411], ["Zn", 0.5958, 0.0004, 0.5482], ["O", 0.8639, 0.1978, 0.6515], ["O", 0.7537, 0.749, 0.5323], ["Ho", 0.4248, 0.8733, 0.4384], ["O", 0.5451, 0.838, 0.5908], ["Ho", 0.1194, 0.5417, 0.6263], ["O", 0.0788, 0.4331, 0.7936], ["Zn", 0.7352, 0.1375, 0.8276], ["Ho", 0.2918, 0.4481, 0.7513], ["O", 0.2412, 0.8955, 0.7619], ["O", 0.5844, 0.4459, 0.8577], ["Zn", 0.9882, 0.8514, 0.6515], ["Zn", 0.9102, 0.5855, 0.5746], ["O", 0.7438, 0.7876, 0.8182], ["O", 0.3339, 0.0397, 0.6102], ["O", 0.3552, 0.0934, 0.8624], ["O", 0.1131, 0.1359, 0.2866], ["Zn", 0.0657, 0.2669, 0.8241], ["Zn", 0.7884, 0.9341, 0.2549], ["Ho", 0.7827, 0.9419, 0.476], ["O", 0.4474, 0.701, 0.3962], ["Zn", 0.9087, 0.8255, 0.4086], ["Zn", 0.6999, 0.7996, 0.5941], ["Zn", 0.3734, 0.2773, 0.42], ["O", 0.8493, 0.1041, 0.4173], ["Zn", 0.7655, 0.8153, 0.6972], ["O", 0.5121, 0.2241, 0.4088], ["Ho", 0.8065, 0.6674, 0.3238], ["O", 0.8976, 0.3529, 0.2377], ["Ho", 0.5571, 0.2381, 0.4884], ["O", 0.1595, 0.6193, 0.3491], ["O", 0.4443, 0.0122, 0.5028], ["O", 0.1323, 0.2071, 0.5933], ["O", 0.3164, 0.1862, 0.4898], ["O", 0.4729, 0.9599, 0.6981], ["Ho", 0.9797, 0.4328, 0.3159], ["Ho", 0.3715, 0.0732, 0.6988], ["Ho", 0.0786, 0.9339, 0.2727], ["O", 0.2333, 0.887, 0.3055], ["O", 0.2806, 0.498, 0.588], ["O", 0.7356, 0.5019, 0.6087], ["O", 0.9366, 0.7265, 0.256], ["Ho", 0.3872, 0.6809, 0.5367], ["O", 0.3595, 0.3594, 0.6917], ["O", 0.902, 0.7713, 0.7199], ["O", 0.7641, 0.3008, 0.4729], ["Ho", 0.5757, 0.8236, 0.3378], ["H", 0.1099, 0.5392, 0.2247], ["H", 0.8914, 0.8529, 0.2018], ["H", 0.5764, 0.8904, 0.2143], ["H", 0.8396, 0.2588, 0.2304], ["H", 0.4549, 0.9051, 0.8803], ["H", 0.7327, 0.306, 0.8886], ["H", 0.3624, 0.6447, 0.8855], ["H", 0.3488, 0.947, 0.8928]]}, "definitions": "The barrier for holes is the channel's valence edge less the insulator's, and that for electrons is the insulator's conduction edge less the channel's. By our own rule, the glass's valence edge passes over one filled level for every 20 anions, which in oxides usually puts it 0.2 to 0.7 eV under the highest, and with nitrogen can put it further. Its conduction edge passes over up to as many empty levels that are spread over fewer than ten atoms.", "run_times": ["r²SCAN and HSE06 on the channel in our DFT code, 2 runs (3 to 12 atoms): 10 to 58 s each on 16 vCPUs (AMD EPYC).", "melt, quench and vibrations of the glass with PET-MAD, 6 runs (121 atoms): 2,553 to 4,402 s each on 4 vCPUs (AMD EPYC).", "r²SCAN relaxation of the glass in our DFT code, 6 runs (121 atoms): 184 to 1,174 s each on 16 vCPUs (AMD EPYC, Intel Xeon).", "levels of the glass in our DFT code, once with HSE06 and twice with dielectric-dependent PBE0, 6 runs (121 atoms): 358 to 782 s each on 16 vCPUs (AMD EPYC, Intel Xeon).", "melt and quench of the film with PET-MAD, 16 runs (155 atoms): 1,091 to 3,408 s each on 4 vCPUs (AMD EPYC, Intel Xeon).", "relaxation of the sheet on the film with PET-MAD and D3, 16 runs (191 atoms): 357 to 1,257 s each on 4 vCPUs (AMD EPYC).", "r²SCAN+rVV10 relaxation of the stack in our DFT code, 15 runs (191 atoms): 108 to 207 s each on 16 vCPUs (AMD EPYC, Intel Xeon).", "r²SCAN+rVV10 relaxation of the stack in our DFT code, with no result as it stopped with an error, 2 runs: 289 to 311 s each on 16 vCPUs (AMD EPYC)."]}